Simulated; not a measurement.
{"formula": "AlAsO4", "space_group": "I-4", "property": "dielectric response", "method": {"name": "r²SCAN perturbation theory, at 0 K", "program": "dft", "known_error": "In our tests against measurements, in r²SCAN, electronic permittivities of main-group and closed-shell compounds were typically 4% too high (65 crystals), and static ones under 20 were 4% off (85, mostly measured at room temperature)."}, "notes": ["The indices and the reflectance, at normal incidence, hold well below the gap and above the vibrations, and the polarisability is by Clausius and Mossotti's relation. A single permittivity is a mean over directions, and the single index and the reflectance follow from the mean electronic permittivity. The principal indices are listed lowest first, and the birefringence is their spread.", "Tensors have x along a and y in the plane of a and b, and a Born tensor is that of the atom at its site's listed position, with a row for each direction of the field.", "The listed frequencies are harmonic, at Γ and transverse, with each degenerate set given once. Stability away from Γ wasn't calculated.", "The static permittivity is for a cell that keeps its shape, so it leaves out any part from a piezoelectric strain.", "The remaining notes are on the crystal's structure and ground state.", "A real form can lie above another if it is made at high pressure or temperature. DFT can also misrank two forms, as r²SCAN puts rutile above anatase, and hcp Co above bcc.", "The gap in r²SCAN is typically 20 to 30% too narrow, by our tests."], "caution": "The crystal's structure or ground state is in some doubt; see the notes after the results.", "structure": {"cell": {"a": 5.088, "c": 7.556}, "sites": [["Al", "2a", 0, 0, 0], ["As", "2c", 0, 0.5, 0.25], ["O", "8g", 0.1268, 0.2587, 0.126]], "relaxed_in": "r²SCAN", "starting_structure": "a calculated one from the Materials Project"}, "values": {"static_permittivity": 4.05, "electronic_permittivity": 2.3, "ionic_permittivity": 1.75, "refractive_index": 1.52, "principal_refractive_indices": [1.513, 1.513, 1.52], "birefringence": 0.008, "reflectance_below_the_gap": 0.042, "electronic_polarisability_Å3_per_formula_unit": 7.04, "static_permittivity_tensor": [[3.89, 0, 0], [0, 3.89, 0], [0, 0, 4.37]], "electronic_permittivity_tensor": [[2.29, 0, 0], [0, 2.29, 0], [0, 0, 2.31]], "born_charges_e": [{"site": "Al", "mean": 2.84, "tensor": [[2.8, -0.57, 0], [0.57, 2.8, 0], [0, 0, 2.91]]}, {"site": "As", "mean": 3.44, "tensor": [[3.4, 0.33, 0], [-0.33, 3.4, 0], [0, 0, 3.51]]}, {"site": "O", "mean": -1.57, "tensor": [[-1.06, 0.1, 0.04], [-0.01, -2.05, -0.8], [-0.02, -0.8, -1.6]]}], "infrared_active_frequencies_cm-1": [141, 337, 359, 367, 585, 613, 919, 935], "permittivity_that_each_adds": [0.15, 0.48, 0.4, 0.0, 0.02, 0.21, 0.18, 0.31], "other_optical_frequencies_cm-1": [303, 359, 980], "highest_polar_longitudinal_frequency_cm-1": 1036}, "measured": ["Measured on AlAsO4 (trigonal, P3121): refractive index 1.596 (at 589.6 nm)."], "ground_state": {"method": "r²SCAN", "program": "dft", "energy_above_hull_meV_per_atom": 13, "magnetic_order": "none"}, "notes_on_the_results": {"notes": ["Of the 1.75 that the ions add to the mean permittivity, 0.48 comes from the vibration at 337 cm⁻¹ (kinetic energy 76% O and 15% As), 0.40 from that at 359 cm⁻¹ (47% O, 27% Al and 25% As) and 0.31 from that at 935 cm⁻¹ (84% O). The lowest vibration that adds 0.1 or more is at 141 cm⁻¹ (97% O), and adds 0.15. The polar vibrations' mean frequency, weighted by what each adds and taken over inverse squares, is 332 cm⁻¹.", "The lowest optical vibration's kinetic energy is 97% O, and the highest one's 100% O.", "The remaining notes are on the crystal's structure and ground state.", "The crystal lies 13 meV per atom above another structure of this formula, a measured one (COD 9008401) in space group P3_221."]}, "run_times": {"this_property": ["r²SCAN DFPT Γ-point phonons, permittivity and Born charges with their ground state (6 atoms, 5×5×5 k-mesh, further k-points of its own for the field's response): 10 s on 16 vCPUs (AMD EPYC)."]}}